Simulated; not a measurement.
{"formula": "Gd3In5O12", "space_group": "Ia-3d", "property": "relaxed structure and formation energy", "method": {"name": "r²SCAN", "program": "dft", "known_error": "On oxides and halides in our tests, it missed measured formation enthalpies by 0.07 eV per atom and volumes by 1% on average. Its competing phases and elements may have used any of our builds. Put on one zero, their energies agreed within 0.13 meV per atom in nine of ten, but about one magnetic run in fifty ended in another state."}, "notes": ["A learned potential took the relaxation's first steps, and DFT finished it. No distortion of lower symmetry was looked for, except any that an order of spins or orbitals brings, so the crystal may be unstable against one.", "The hull is built from a list of measured and predicted phases of these elements, in the same method. Most of those were relaxed by a learned potential and then loosely by DFT, which in a few left the potential's cell as it was.", "A label such as In1 counts that element's sites, in the structure's order.", "Our list of phases has no other structure of this formula, so none was compared.", "The gap of an oxide of Zn, Cd, In or tetravalent Sn in r²SCAN is often half the real one.", "r²SCAN can choose the wrong magnetic order, or give one to a crystal that really has none."], "caution": "Some of these results are doubtful; see the notes after them.", "values": {"formation_energy_eV_per_atom": -2.474, "energy_above_hull_meV_per_atom": 82, "cohesive_energy_eV_per_atom": 5.38, "band_gap_eV": 2.4, "gap_is_direct": true, "least_direct_gap_eV": 2.4, "density_g_per_cm3": 7.33, "volume_Å3_per_atom": 14.02, "magnetic_order": "ferromagnetic", "kind_of_order_is_decided_in_this_method": false, "net_moment_μB_per_formula_unit": 21.0, "dimensions_of_bonding": 3, "is_polar": false, "nearest_neighbours_Å": {"In–O": 2.04, "Gd–O": 2.45}, "neighbours": {"Gd": "8 O (4 at 2.45 and 4 at 2.49 Å)", "In1": "6 O at 2.17 Å [InO₆ octahedron, angles 80 to 100°]", "In2": "4 O at 2.04 Å [InO₄ tetrahedron, angles 97 to 116°]", "O": "2 In at 2.04 and 2.17 Å (121° apart) and 2 Gd at 2.45 and 2.49 Å"}, "shortest_distances_of_other_pairs_Å": {"Gd–In": 3.27, "In–In": 3.66}, "lowest_mixture_of_other_formulas": [{"formula": "GdInO3", "space_group": "P6_3cm", "share_of_atoms": 0.75, "formation_energy_eV_per_atom": -2.791, "structure_is_from": "the Materials Project"}, {"formula": "In2O3", "space_group": "Ia-3", "share_of_atoms": 0.25, "formation_energy_eV_per_atom": -1.851, "structure_is_from": "the Materials Project"}], "energy_above_that_mixture_meV_per_atom": 82}, "structure": {"cell": {"a": 13.089}, "sites": [["Gd", "24c", 0.125, 0, 0.25], ["In", "16a", 0, 0, 0], ["In", "24d", 0.375, 0, 0.25], ["O", "96h", 0.0216, 0.0628, 0.6519]], "relaxed_in": "r²SCAN", "before_relaxation": {"source": "a calculated one from the Alexandria database", "space_group": "Ia-3d", "cell": {"a": 13.231}, "sites": [["Gd", "24c", 0.125, 0, 0.25], ["In", "16a", 0, 0, 0], ["In", "24d", 0.375, 0, 0.25], ["O", "96h", 0.0209, 0.0628, 0.6524]]}}, "notes_on_the_results": {"notes": ["The lowest orders that were compared lie within 1 meV per magnetic atom of each other, so in this method the crystal would order only below about 10 K, if at all, unless other pairs of spins couple more strongly.", "Through its 8 O, Gd shares edges with 4 Gd and 6 In, and corners with 4 In. Through its 6 O, In1 shares edges with 6 Gd, and corners with 6 In (In–O–In 121°). Through its 4 O, In2 shares edges with 2 Gd, and corners with 4 Gd and 4 In (In–O–In 121°).", "The formation energy is relative to ferromagnetic hcp Gd, tetragonal In and O₂ molecules.", "The magnetic order is undecided, since the lowest states are too close to rank with confidence.", "The gap depends on the order: in r²SCAN and on the same k-points, another state, with a net moment of 7.0 μB per formula unit, has a gap that is 0.06 eV wider.", "The band gap is direct, at Γ. Both edges of the gap belong to the majority spin."]}, "run_times": {"relaxation_and_ground_state": ["The learned potential PET-OMat, first guess at the structure, which DFT may not use (80 atoms): 8 s on 4 vCPUs (Intel Xeon).", "r²SCAN single point, 23 runs (spin-polarised): from 16 s (80 atoms, 2×2×2 k-mesh, light settings) to 65 s (80 atoms, 32 k-points) on 16 vCPUs, summing to 14 min.", "r²SCAN single point, 5 runs (80 atoms, spin-polarised): from 88 s (2×2×2 k-mesh, light settings) to 21 min (32 k-points) on 4 vCPUs, summing to 39 min.", "r²SCAN relaxation (80 atoms, 2×2×2 k-mesh, spin-polarised, 4 steps): 27 s on 16 vCPUs (AMD EPYC).", "r²SCAN single point with band energies (80 atoms, 32 k-points, bands at 8 k-points, spin-polarised): 2.8 min on 4 vCPUs (Intel Xeon 6975P-C).", "r²SCAN single point with band energies (80 atoms, 32 k-points, bands at 2 k-points, spin-polarised): 55 s on 16 vCPUs (AMD EPYC).", "Together these used 7.0 vCPU-hours."]}}